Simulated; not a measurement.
{"material": "amorphous Hf₅₁Ti₂₈Si₁₄La₇ oxide", "family": "amorphous high-κ oxides", "design": {"base": "Hf", "second": "Si", "second_percent": 14, "third": "La", "third_percent": 7, "fourth": "Ti", "fourth_percent": 28, "nitrogen": 0}, "nominal_atomic_percent": {"Hf": 17.2, "La": 2.36, "O": 66.27, "Si": 4.72, "Ti": 9.44}, "method": "The learned potential PET-MAD-S 1.6 cooled 6 melts of about 99 atoms (starting temperature 4200 to 4500 K) at 92 to 99 K/ps, with its pressure corrected to DFT's, to 45% of their starting temperature, and then to 300 K in a few ps. r²SCAN+rVV10 then relaxed each glass's atoms and volume at 0 K. Springs kept the hot anions from pairing. So fast a quench leaves more disorder than a real glass has, and the composition may really crystallise or unmix. VASP then calculated the cells in r²SCAN+rVV10 at one k-point, without spin. A cell counts as relaxed if no force is over 0.15 eV/Å. A learned potential proposes how the ions follow a strain or a field, and directions in which it slides are pinned. That can leave one cell's modulus a fifth too high. The moduli are Voigt's averages, an upper bound. Neighbours are counted within 1.32 times the cation's usual distance to its three nearest anions, and their means are over the cations. The mean bond length averages each kind of bond's median. The formation energy is from the elements' crystals and molecules, whose runs had their own cutoff and k-meshes, with no correction. The electrons' responses are plain r²SCAN's. The spectrum is of independent electrons on a finer mesh, with the empty bands raised by HSE06's shift. Tauc's line is fitted where α is 30,000 to 200,000 per cm, and no gap is given where it ends well below the cells' lowest transitions. The index is at 633 nm, from ε∞ in a finite field, with that spectrum's dispersion.", "check_against_measurements": {"summary": "Against measurements on dense films and bulk glasses of oxides and oxynitrides, this method's mean error, and its root-mean-square error in a change, were: density 1% low and 5% (45 cases); Young's modulus 18% low and 21% (29 cases); index 1% high and 3% (34 cases); dielectric constant κ 3% low and 37% (76 cases); Tauc gap 13% low and 23% (31 cases, and 1 with no value). Over amorphous materials of all sorts, they were 1% high and 2% for 50 bond lengths, and 1% high and 13% for 53 coordination numbers. No formation energy or thermal conductivity was compared.", "properties": {"density": {"bar": "met", "least_change_taken_as_resolved": "12%"}, "Young's modulus": {"bar": "missed, with an error in a change of 21% (23% among films), against a bar of 11% and 64% for predicting no change", "least_change_taken_as_resolved": "26%"}, "refractive index": {"bar": "missed, with an error in a change of 4.1% among films, against a bar of 3.5% and 19% for predicting no change", "least_change_taken_as_resolved": "7%"}, "dielectric constant κ": {"bar": "missed, with an error in a change of 37% (45% among films), against a bar of 15% and 90% for predicting no change", "least_change_taken_as_resolved": "57%"}, "Tauc gap": {"bar": "missed, with an error in a change of 23%, against a bar of 9% and 39% for predicting no change", "least_change_taken_as_resolved": "26%"}, "mean bond length": {"bar": "missed, with an error in a change of 2.7% among films, against a bar of 2% and 22% for predicting no change", "least_change_taken_as_resolved": "4%"}, "mean coordination number": {"bar": "missed, with an error in a change of 13% (15% among films), against a bar of 10% and 69% for predicting no change", "least_change_taken_as_resolved": "17%"}}}, "density_g_per_cm3": {"mean": 6.737, "standard_error": 0.092, "cells": 6}, "youngs_modulus_gpa": {"mean": 119.911, "standard_error": 4.567, "cells": 6}, "refractive_index": {"mean": 2.065, "standard_error": 0.012, "cells": 4}, "static_dielectric_constant": {"mean": 17.903, "standard_error": 0.615, "cells": 4}, "tauc_gap_ev": {"mean": 4.589, "standard_error": 0.047, "cells": 4}, "mean_coordination": {"mean": 5.905, "standard_error": 0.063, "cells": 6}, "mean_bond_length_angstrom": {"mean": 2.049, "standard_error": 0.008, "cells": 6}, "formation_energy_ev_per_atom": {"mean": -3.501, "standard_error": 0.014, "cells": 6}, "reuss_lower_bound_on_youngs_modulus_gpa": 108.56, "neighbours": {"Hf": {"O": {"number": 6.51, "median_distance_angstrom": 2.107}}, "La": {"O": {"number": 7.5, "median_distance_angstrom": 2.498}}, "O": {"Hf": {"number": 1.69, "median_distance_angstrom": 2.107}, "La": {"number": 0.267, "median_distance_angstrom": 2.498}, "Si": {"number": 0.288, "median_distance_angstrom": 1.636}, "Ti": {"number": 0.761, "median_distance_angstrom": 1.917}}, "Si": {"O": {"number": 4.036, "median_distance_angstrom": 1.636}}, "Ti": {"O": {"number": 5.339, "median_distance_angstrom": 1.917}}}, "spectrum": {"note": "Near and below the gap it includes the defect states that so fast a quench leaves.", "photon_energy_ev": [3.6, 4.1, 4.6, 5.1, 5.6, 6.1, 6.6, 7.1, 7.6], "epsilon_2": [0.0, 0.0, 0.026, 0.418, 1.445, 2.485, 2.949, 3.434, 4.087]}, "notes_on_the_results": {"remarks": ["HSE06's highest filled and lowest empty levels at Γ, which may be a defect's, lie 4.36, 4.44, 4.09, 4.58 eV apart in the cells. It puts the six levels on each side of the gap 1.25 eV further apart, on average, than r²SCAN does.", "Tauc's line is fitted to the cells' mean r²SCAN spectrum of independent electrons, raised by that much, where α is 30,000 to 200,000 cm⁻¹. α first reaches 10,000 cm⁻¹ at 4.80 eV and 100,000 cm⁻¹ at 5.40 eV.", "The cells' own indices are 2.078, 2.033, 2.057, 2.090, and those cells' mean density is 6.711 g/cm³."]}, "run_times": ["melt and quench on the learned potential PET-MAD-S 1.6 (with VASP's single points, to correct its pressure), 6 runs (98 to 101 atoms): 7,170 to 8,062 s each on 4 vCPUs (AMD EPYC).", "r²SCAN+rVV10 relaxation in VASP, 6 runs (98 to 101 atoms): 561 to 4,662 s each on 16 vCPUs (AMD EPYC, Intel Xeon).", "r²SCAN response to a field in VASP, 4 runs (98 to 101 atoms): 1,902 to 3,311 s each on 16 vCPUs (AMD EPYC).", "r²SCAN+rVV10 force constants in VASP, 4 runs (98 to 101 atoms): 946 to 2,301 s each on 16 vCPUs (AMD EPYC).", "r²SCAN+rVV10 elastic constants in VASP, 6 runs (98 to 101 atoms): 1,096 to 1,703 s each on 16 vCPUs (AMD EPYC, Intel Xeon).", "HSE06 levels in VASP, 4 runs (98 to 101 atoms): 229 to 622 s each on 16 vCPUs (AMD EPYC, Intel Xeon).", "r²SCAN optical spectrum in VASP, 4 runs (98 to 101 atoms): 823 to 1,184 s each on 16 vCPUs (AMD EPYC, Intel Xeon)."]}